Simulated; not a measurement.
{"material": "amorphous SiO₂/largely crystalline HfO₂ with an oxide layer of 75% Li and 25% Mo", "family": "dipole layers between amorphous silica and largely crystalline hafnia", "design": {"dopant": "Mo", "codopant": "Li", "share": 75}, "added_cations_1e14_per_cm2": {"Li": 5.44, "Mo": 1.81}, "method": "Learned potentials made this structure. NEP89 quenched the two films, and PET-MAD relaxed them, and then, with every mass set to 25 u, melted the middle of the stack at 5000 K, held it at 3200 K for 4.5 ps, cooled it to 1400 K in 9 ps and then to 100 K, and relaxed it. r²SCAN at 500 eV (PAW, Γ point, dipole correction) then relaxed it for up to 12 steps, towards 0.12 eV/Å. Atoms tagged 0 stayed where the potentials put them, and those tagged 2 moved as one body. The undoped stacks' and crystalline oxides' values were calculated beforehand in the DFT code, with the same PAW files. A threshold shift is the vacuum step of a blank, which is the same stack with a layer of HfO₂, less this stack's.", "check_against_measurements": "This method missed its check: for six elements, differences between mean shifts were 0.32 V off, where 0.25 was allowed and predicting no change gives 0.44. That supports a large change's direction, and not its size. The other quantities are unchecked. No measured shift was compared for Li. No measured shift was compared for Mo.", "limits": "There is no silicon channel, gate metal or fixed charge, and the layer was put at the interface by hand. The potentials have no explicit long-range electrostatics. PET-MAD's energies favour large dipoles more than r²SCAN's do, so it probably exaggerates differences between layers. The slab's free faces can set its gap. The melt's height is fixed by an assumed volume for each oxide, which the added thickness mostly repeats.", "note": "This is one small glass. Its step scatters from glass to glass by 0.6 to 1.2 V, depending on the layer, so only the mean of many is a prediction. A state's shares are as the DFT code divides it among the atoms, and another division would give other shares.", "zero_of_the_shifts": "The blank only adds HfO₂ to HfO₂, which should shift nothing, yet its vacuum step lies 0.26 ± 0.05 V from that of the stack with no layer, for an unknown cause. So the zero of these shifts is unsure by about that much, and those from the blank were mostly more negative than the measured ones.", "threshold_shift_of_all_cells_V": {"mean": -0.818, "standard_error": 0.082, "cells": 128, "mean_from_the_stack_with_no_layer": -0.553}, "r2SCAN": {"vacuum_step_hafnia_less_silica_eV": -1.39, "slab_gap_eV": 1.873, "highest_filled_state_shares": {"O": 0.92, "Si": 0.06, "Hf": 0.0, "Li": 0.02, "Mo": 0.0}, "lowest_empty_state_shares": {"O": 0.35, "Si": 0.0, "Hf": 0.05, "Li": 0.0, "Mo": 0.6}, "threshold_shift_V": -0.237, "largest_force_left_eV_per_angstrom": 0.104, "dopants": {"Li": {"effective_coordination_number": 3.0, "oxygen_bond_angstrom": 1.944, "share_of_its_oxygens_on_Si": 0.53, "share_of_its_oxygens_on_Hf": 0.59}, "Mo": {"effective_coordination_number": 4.01, "oxygen_bond_angstrom": 1.789, "share_of_its_oxygens_on_Si": 0.12, "share_of_its_oxygens_on_Hf": 0.5}}, "Si_O_Si_bridges": 42, "oxygens_on_one_Si": 12, "O_O_bonds": 0}, "structure_from_the_learned_potentials": {"cell_angstrom": [10.5, 10.5, 28.0], "elements": "O O O Si O Si Si Si O O O O O O Si O Si Si O O O O O O Si O Si O O Si Si Si O Si O O O Si Si O O O O O O O O Si O O O Si O Si O O O O O O Si O Si O Si O Si O Si O Si O O O O O O O Hf O O O O O O Hf Hf Hf O Hf O Hf O O Hf O O O O O O O O O O Hf O O Hf O O O O Hf O Hf Hf O O O O Hf O Hf O O Hf O O O Hf Hf O O Hf Hf Hf Hf O Hf Hf O O Hf Li O O Li O O Li Mo Li O Mo O Li O O O Li", "tags": "10100011111111100111100011000101010111110011101110101110000000100111000011211211212212221111122212121121122211221111222221211221111121222221222111111111111111111", "positions_angstrom": [[4.27, 8.574, 10.73], [4.009, 0.845, 5.613], [9.09, 8.848, 15.784], [4.506, 9.771, 5.728], [3.148, 3.468, 6.08], [2.521, 4.906, 6.677], [2.991, 5.014, 9.614], [9.432, 2.921, 9.094], [5.386, 10.457, 12.336], [9.125, 6.112, 10.532], [7.482, 1.872, 14.884], [9.489, 6.441, 15.043], [1.422, 5.389, 9.883], [1.312, 5.172, 14.346], [4.629, 0.552, 13.72], [4.399, 2.02, 7.973], [7.486, 9.611, 5.919], [4.304, 2.226, 9.592], [3.105, 0.15, 13.378], [3.814, 0.811, 10.313], [6.493, 7.219, 11.101], [7.993, 0.663, 5.778], [10.472, 0.589, 6.162], [8.596, 8.468, 5.505], [4.837, 10.102, 10.832], [6.887, 4.825, 10.819], [9.773, 7.464, 6.061], [3.448, 8.718, 5.017], [9.188, 4.302, 8.19], [10.301, 9.929, 15.802], [3.411, 1.947, 6.675], [6.982, 3.246, 10.983], [0.634, 7.739, 5.171], [8.813, 2.235, 15.749], [2.069, 1.305, 7.334], [9.815, 8.367, 13.007], [0.598, 9.285, 17.114], [7.692, 6.133, 11.378], [0.26, 6.36, 10.538], [8.375, 2.736, 10.344], [2.666, 6.396, 5.969], [0.243, 10.16, 8.558], [8.699, 9.023, 9.677], [3.307, 3.448, 10.002], [8.098, 5.964, 16.965], [9.349, 5.873, 5.988], [5.957, 10.018, 9.594], [1.587, 0.732, 13.582], [0.566, 7.844, 10.0], [8.902, 1.745, 8.056], [5.776, 2.513, 10.202], [9.834, 4.478, 6.702], [4.064, 5.996, 10.358], [6.469, 2.852, 14.036], [0.313, 2.606, 9.765], [1.863, 9.152, 6.857], [10.144, 7.732, 7.638], [6.03, 9.548, 5.146], [9.42, 3.087, 5.896], [0.948, 4.583, 6.85], [9.185, 1.55, 6.456], [3.348, 5.159, 8.034], [5.114, 7.229, 10.243], [7.209, 9.273, 7.482], [2.166, 7.961, 5.742], [5.011, 2.153, 13.827], [10.057, 8.692, 9.002], [7.104, 2.902, 12.545], [1.078, 0.036, 7.218], [4.611, 9.432, 7.326], [5.838, 8.989, 8.28], [5.655, 7.423, 8.668], [0.87, 1.073, 12.221], [6.181, 7.48, 15.517], [1.686, 4.254, 22.931], [3.191, 4.546, 15.951], [5.842, 7.784, 19.28], [4.125, 0.745, 22.981], [9.629, 7.342, 17.116], [8.381, 7.836, 18.654], [1.721, 2.507, 20.974], [0.761, 2.833, 17.282], [1.685, 0.754, 22.927], [6.938, 7.748, 22.932], [1.034, 0.73, 19.2], [5.563, 4.248, 21.458], [0.314, 4.25, 21.456], [8.231, 5.997, 22.556], [0.759, 10.18, 14.548], [7.297, 2.562, 18.829], [6.203, 9.507, 17.29], [1.729, 5.996, 18.882], [3.44, 7.309, 16.018], [4.128, 4.247, 22.982], [5.562, 0.746, 21.459], [9.375, 0.75, 22.983], [1.888, 2.04, 14.518], [1.723, 9.498, 20.973], [0.562, 7.747, 19.301], [9.378, 4.249, 22.981], [3.569, 9.764, 17.765], [3.078, 7.499, 18.642], [9.694, 2.502, 21.166], [5.934, 2.511, 17.23], [9.768, 3.237, 14.924], [8.229, 9.497, 22.557], [9.699, 9.502, 21.168], [4.446, 2.497, 21.168], [7.32, 9.578, 18.965], [3.058, 4.426, 18.789], [6.973, 5.999, 20.972], [9.697, 5.999, 21.162], [7.974, 6.144, 12.975], [4.573, 4.014, 17.556], [5.746, 4.134, 19.293], [1.176, 3.51, 15.472], [8.228, 2.499, 22.558], [4.447, 9.496, 21.165], [6.974, 9.493, 20.974], [6.937, 4.251, 22.928], [1.687, 7.748, 22.925], [4.905, 0.692, 17.253], [1.724, 5.996, 20.969], [7.35, 6.059, 14.975], [0.581, 5.966, 17.245], [4.448, 5.996, 21.165], [0.312, 0.752, 21.458], [5.778, 0.728, 19.232], [8.542, 2.822, 17.212], [8.233, 4.346, 19.176], [1.836, 9.314, 18.759], [1.876, 2.647, 18.878], [9.379, 7.747, 22.978], [1.597, 7.599, 14.318], [0.314, 7.748, 21.453], [5.566, 7.746, 21.458], [2.978, 5.996, 22.554], [2.977, 2.498, 22.557], [4.127, 7.746, 22.982], [7.084, 5.925, 18.809], [2.979, 9.495, 22.556], [6.971, 2.497, 20.975], [6.934, 0.747, 22.928], [4.811, 7.881, 17.435], [7.924, 0.07, 9.284], [8.38, 0.739, 18.916], [0.602, 4.246, 19.418], [1.296, 1.082, 10.357], [5.417, 5.882, 17.502], [5.07, 0.039, 15.204], [9.74, 4.185, 18.003], [2.903, 6.091, 14.844], [10.27, 2.396, 11.607], [0.568, 6.093, 12.122], [0.045, 7.0, 13.635], [3.47, 2.112, 17.709], [9.954, 1.244, 18.009], [9.601, 0.846, 16.141], [6.401, 4.296, 14.77], [4.013, 6.03, 13.588], [6.705, 9.284, 15.414]]}, "structure_after_r2SCAN": {"cell_angstrom": [10.5, 10.5, 28.0], "elements": "O O O Si O Si Si Si O O O O O O Si O Si Si O O O O O O Si O Si O O Si Si Si O Si O O O Si Si O O O O O O O O Si O O O Si O Si O O O O O O Si O Si O Si O Si O Si O Si O O O O O O O Hf O O O O O O Hf Hf Hf O Hf O Hf O O Hf O O O O O O O O O O Hf O O Hf O O O O Hf O Hf Hf O O O O Hf O Hf O O Hf O O O Hf Hf O O Hf Hf Hf Hf O Hf Hf O O Hf Li O O Li O O Li Mo Li O Mo O Li O O O Li", "tags": "10100011111111100111100011000101010111110011101110101110000000100111000011211211212212221111122212121121122211221111222221211221111121222221222111111111111111111", "positions_angstrom": [[4.287, 8.578, 10.72], [4.009, 0.845, 5.613], [9.202, 8.747, 15.632], [4.506, 9.771, 5.728], [3.148, 3.468, 6.08], [2.521, 4.906, 6.677], [3.004, 5.004, 9.601], [9.463, 2.919, 9.069], [5.498, 10.459, 12.252], [9.122, 6.124, 10.376], [7.578, 1.762, 14.701], [9.615, 6.369, 14.88], [1.426, 5.37, 9.778], [1.423, 5.107, 14.142], [4.695, 0.504, 13.607], [4.399, 2.02, 7.973], [7.486, 9.611, 5.919], [4.33, 2.228, 9.583], [3.187, 0.101, 13.205], [3.841, 0.814, 10.301], [6.5, 7.2, 11.084], [7.993, 0.663, 5.778], [10.472, 0.589, 6.162], [8.596, 8.468, 5.505], [4.866, 10.101, 10.792], [6.915, 4.82, 10.664], [9.773, 7.464, 6.061], [3.448, 8.718, 5.017], [9.188, 4.302, 8.19], [10.412, 9.826, 15.603], [3.411, 1.947, 6.675], [7.018, 3.25, 10.901], [0.634, 7.739, 5.171], [8.924, 2.132, 15.54], [2.069, 1.305, 7.334], [9.883, 8.291, 12.834], [0.746, 9.175, 16.885], [7.718, 6.115, 11.259], [0.257, 6.325, 10.423], [8.442, 2.729, 10.342], [2.666, 6.396, 5.969], [0.243, 10.16, 8.558], [8.72, 9.025, 9.696], [3.347, 3.451, 10.015], [8.263, 5.846, 16.805], [9.349, 5.873, 5.988], [5.978, 10.023, 9.565], [1.667, 0.671, 13.407], [0.597, 7.831, 9.969], [8.902, 1.745, 8.056], [5.831, 2.486, 10.127], [9.834, 4.478, 6.702], [4.056, 6.001, 10.352], [6.523, 2.783, 13.959], [0.365, 2.608, 9.692], [1.863, 9.152, 6.857], [10.144, 7.732, 7.638], [6.03, 9.548, 5.146], [9.42, 3.087, 5.896], [0.948, 4.583, 6.85], [9.185, 1.55, 6.456], [3.348, 5.159, 8.034], [5.114, 7.223, 10.236], [7.209, 9.273, 7.482], [2.166, 7.961, 5.742], [5.053, 2.103, 13.784], [10.066, 8.691, 9.003], [7.1, 2.933, 12.462], [1.078, 0.036, 7.218], [4.611, 9.432, 7.326], [5.838, 8.989, 8.28], [5.655, 7.423, 8.668], [0.921, 1.018, 12.064], [6.33, 7.384, 15.324], [1.814, 4.109, 22.699], [3.291, 4.47, 15.744], [5.96, 7.649, 19.056], [4.253, 0.6, 22.749], [9.791, 7.249, 16.966], [8.504, 7.721, 18.473], [1.849, 2.362, 20.742], [0.861, 2.721, 17.062], [1.813, 0.609, 22.695], [7.066, 7.603, 22.7], [1.144, 0.592, 18.974], [5.691, 4.103, 21.226], [0.442, 4.105, 21.223], [8.359, 5.852, 22.323], [0.862, 10.084, 14.347], [7.413, 2.432, 18.609], [6.318, 9.384, 17.071], [1.862, 5.845, 18.646], [3.559, 7.253, 15.776], [4.256, 4.102, 22.75], [5.69, 0.601, 21.227], [9.503, 0.605, 22.751], [1.971, 1.973, 14.347], [1.851, 9.353, 20.741], [0.663, 7.594, 19.036], [9.506, 4.104, 22.749], [3.688, 9.638, 17.6], [3.189, 7.354, 18.4], [9.822, 2.356, 20.933], [6.047, 2.369, 17.018], [9.861, 3.143, 14.704], [8.357, 9.352, 22.325], [9.827, 9.357, 20.936], [4.574, 2.352, 20.936], [7.437, 9.448, 18.738], [3.182, 4.287, 18.544], [7.101, 5.854, 20.74], [9.825, 5.854, 20.93], [8.053, 6.042, 12.84], [4.694, 3.89, 17.305], [5.857, 3.998, 19.055], [1.26, 3.457, 15.274], [8.356, 2.354, 22.326], [4.575, 9.351, 20.933], [7.102, 9.348, 20.742], [7.065, 4.106, 22.696], [1.815, 7.602, 22.693], [5.01, 0.567, 17.074], [1.852, 5.85, 20.737], [7.477, 5.951, 14.838], [0.723, 5.82, 17.001], [4.576, 5.851, 20.933], [0.44, 0.607, 21.226], [5.9, 0.587, 19.027], [8.654, 2.715, 17.004], [8.342, 4.21, 18.986], [1.959, 9.176, 18.54], [1.987, 2.514, 18.638], [9.507, 7.602, 22.746], [1.739, 7.532, 14.054], [0.442, 7.603, 21.221], [5.694, 7.601, 21.226], [3.106, 5.851, 22.322], [3.105, 2.353, 22.324], [4.255, 7.601, 22.75], [7.2, 5.786, 18.593], [3.107, 9.35, 22.324], [7.099, 2.352, 20.743], [7.062, 0.602, 22.696], [4.931, 7.76, 17.206], [7.951, 0.068, 9.27], [8.496, 0.607, 18.687], [0.721, 4.113, 19.188], [1.331, 1.07, 10.239], [5.543, 5.757, 17.274], [5.135, -0.078, 15.055], [9.838, 4.079, 17.791], [3.017, 6.01, 14.623], [10.288, 2.35, 11.525], [0.533, 5.953, 11.986], [0.141, 6.941, 13.472], [3.58, 1.99, 17.482], [10.07, 1.135, 17.793], [9.708, 0.742, 15.928], [6.475, 4.2, 14.743], [4.138, 5.888, 13.378], [6.833, 9.182, 15.194]]}, "run_times": ["melt and quench of 2 cells with the learned potential PET-MAD, 64 runs (161 atoms): 2,026 to 5,312 s each on 4 vCPUs (AMD EPYC, Intel Xeon).", "r²SCAN relaxation, 128 runs (161 atoms): 101 to 1,311 s each on 16 vCPUs (AMD EPYC, Intel Xeon).", "HSE06 single point, 4 runs (161 atoms): 416 to 1,036 s each on 16 vCPUs (AMD EPYC, Intel Xeon)."]}